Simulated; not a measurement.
{"formula": "Ti3Pt4As4", "space_group": "I-42m", "property": "elastic stiffness", "method": {"name": "r²SCAN, from the stresses under strains of about 1% with the atoms relaxed, at 0 K", "program": "dft", "known_error": "In our tests of r²SCAN on semiconductors and insulators without moments, the bulk modulus was typically 6% from the measured one (167 crystals), and the shear modulus 4%, mostly too high (57)."}, "notes": ["The constants are the independent ones, in Voigt's notation, with x along a and y in the plane of a and b.", "The first three moduli are a polycrystal's, as Hill's means of Reuss's and Voigt's bounds, and they give the sound speeds and the Debye temperature. The hydrostatic bulk modulus is a single crystal's, in the limit of zero pressure. The minimum conductivity is Cahill's estimate of what vibrations alone would carry in the same solid fully disordered, at high temperature, and isn't the crystal's.", "An elastically stable crystal can still have unstable vibrations.", "The values leave out spin–orbit coupling.", "The remaining notes are on the crystal's structure and ground state.", "With spin–orbit coupling a gap in r²SCAN is usually too narrow, so it needn't be nearer the real one than the gap without."], "structure": {"cell": {"a": 5.975, "c": 11.645}, "sites": [["Ti", "2a", 0, 0, 0], ["Ti", "4d", 0, 0.5, 0.25], ["Pt", "8i", 0.2378, 0.2378, 0.1302], ["As", "4c", 0, 0.5, 0], ["As", "4e", 0, 0, 0.2624]], "relaxed_in": "r²SCAN", "starting_structure": "a calculated one from the Open Quantum Materials Database"}, "values": {"bulk_modulus_GPa": 141, "shear_modulus_GPa": 44.1, "young_modulus_GPa": 120, "poisson_ratio": 0.36, "elastically_stable": true, "elastic_constants_GPa": {"C11": 178, "C12": 125, "C13": 121, "C33": 176, "C44": 58.0, "C66": 66.2}, "density_g_per_cm3": 9.77, "hydrostatic_bulk_modulus_GPa": 141, "bulk_modulus_bounds_GPa": [141, 141], "shear_modulus_bounds_GPa": [40.7, 47.4], "universal_anisotropy_index": 0.82, "bulk_over_shear_modulus": 3.19, "young_moduli_along_x_y_z_GPa": [76.0, 76.0, 79.1], "linear_compressibilities_along_x_y_z_per_TPa": [2.3, 2.3, 2.52], "longitudinal_sound_speed_km_per_s": 4.52, "transverse_sound_speed_km_per_s": 2.12, "mean_sound_speed_km_per_s": 2.39, "debye_temperature_K": 267, "minimum_lattice_thermal_conductivity_W_per_m_K": 0.69}, "ground_state": {"method": "r²SCAN", "program": "dft", "energy_above_hull_meV_per_atom": 46, "magnetic_order": "none"}, "notes_on_the_results": {"notes": ["The remaining notes are on the crystal's structure and ground state.", "At its size, the gap in r²SCAN is typically 20 to 40% too narrow, by our tests, and can be under half the real one."]}, "run_times": {"this_property": ["r²SCAN relaxation in a fixed cell for the elastic constants, 5 runs (11 atoms, 245 k-points): from 14 s (3 steps) to 51 s (5 steps) on 16 vCPUs (AMD EPYC), summing to 2.6 min."]}}